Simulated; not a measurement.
{"formula": "Ba2BiRuO6", "space_group": "Fm-3m", "property": "altermagnetism and spin splitting", "method": {"name": "r²SCAN", "program": "dft", "known_error": "Its classing of a given order agreed with a second analysis for all 137 antiferromagnets in our tests, so it is as sure as the calculated order and structure."}, "notes": ["These values belong to the calculated collinear order, which may well not be the real one, and another order would have others.", "The values leave out spin–orbit coupling.", "The remaining notes are on the crystal's structure and ground state.", "With spin–orbit coupling a gap in r²SCAN is usually too narrow, so it needn't be nearer the real one than the gap without.", "The magnetic orders were compared without spin–orbit coupling, which is strong on Ru, and can change which is lowest.", "r²SCAN can choose the wrong magnetic order, or give one to a crystal that really has none."], "caution": "The crystal's structure or ground state is in some doubt; see the notes after the results.", "values": {"is_altermagnet": false, "largest_spin_moment_within_a_sphere_μB": 1.64}, "structure": {"cell": {"a": 8.487}, "sites": [["Ba", "8c", 0.25, 0.25, 0.25], ["Bi", "4a", 0, 0, 0], ["Ru", "4b", 0.5, 0.5, 0.5], ["O", "24e", 0.2691, 0, 0]], "relaxed_in": "r²SCAN", "starting_structure": "a calculated one from the Alexandria database"}, "ground_state": {"method": "r²SCAN", "program": "dft", "energy_above_hull_meV_per_atom": 0, "magnetic_order": "antiferromagnetic"}, "notes_on_the_results": {"notes": ["In the calculated order, spins are opposed in 2/3 of the Ru–Ru pairs at 6.00 Å and in none at 8.49 Å. The real crystal's pattern can be another.", "It isn't an altermagnet, since a translation takes one spin's atoms to the other's, which makes the two spins' bands the same at every k-point. None of the orders that were searched is one.", "The remaining notes are on the crystal's structure and ground state.", "Without a U, the gap in r²SCAN of a compound with moments on an open d shell can be several times too narrow."]}}